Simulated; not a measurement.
{"fragment": "Mo((CH3)3CN)2", "formula": "MoC8H18N2", "face": "tetragonal MoSi₂(110)", "about": "Part of a network of reactions for the thermal atomic layer deposition of MoSi2 on itself. The slab was cut from the crystal at rev-vdW-DF2's lattice (a = 3.215, c = 7.867 Å), and is 6.8 Å thick, with its lowest 50% of atoms held and Mo and Si outermost. In rev-vdW-DF2 its surface energy is 8% above that of the lowest face that was tried, (112), at chemical potentials midway between those of the film's equilibria with its two neighbouring solids. In rev-vdW-DF2's tests of this slab with Cl, CO and an adatom, a finer k-mesh than the energies' moved an energy of adsorption by up to 0.005 eV (0.2%), a wider cell (where the site was the same) by 0.007 eV (0.3%), and more held layers by 0.04 eV (2.1%), where the percentages are of those energies' mean size. The film is taken to be this form of the crystal, though it may grow in another, or be amorphous.", "method": "Plane-wave PAW DFT. rev-vdW-DF2 made the structures and vibrations, from starts that learned potentials proposed, and r²SCAN+rVV10, optB88-vdW and RPBE are single points on those structures. optB88-vdW is close kin to rev-vdW-DF2, so their agreement shows little, and RPBE has no dispersion, so it binds large fragments too weakly. A star marks what is adsorbed. Each fragment is alone in its cell on a clean face, where a film that grows is crowded and rough. Energies are electronic, with no zero-point energy unless they say so. The slab is Mo36Si72, with its lowest 54 atoms held, in a cell of 1.61 nm² by 25 Å, with a dipole correction. Its k-mesh is 2×2 shifted for structures and 3×3 shifted for energies, which are extrapolated from a Gaussian smearing of 0.2 eV. Each energy had a search for lower electronic states. rev-vdW-DF2's also tested for a magnet, and the other methods have spin only where it found one. Free molecules and solids were relaxed in rev-vdW-DF2 too, in cells and meshes of their own, and each method has one cutoff for them and the slab. Atoms count as bonded within 1.22 times the sum of their covalent radii plus 0.1 Å, and hollows of different stacking aren't told apart. Wavenumbers are with the slab held still, so by the reduced mass the stretch of a bond to one of its atoms is too low, by up to about half where that atom is much the lighter.", "search": "The learned potential PET-MAD relaxed 112 starts, which were made by docking it at random sites. It then tried 96 changes to the lowest. Another learned potential relaxed 144 more starts. DFT relaxed 4 of the proposed structures.", "known_errors": ["Against 9 binding energies of H, O and small molecules on Ru, Rh and Ir, derived from measurements, the mean absolute error was 0.33 eV (29% of the mean size) in rev-vdW-DF2, 0.49 (43%) in r²SCAN+rVV10, 0.33 (29%) in optB88-vdW and 0.29 (25%) in RPBE. In rev-vdW-DF2, all of them were too strong. RPBE's error is mostly that of NH₃ and two alkanes, which it binds too weakly or not at all. In rev-vdW-DF2, 7 differences between them of over 0.2 eV (0.61 on average) were 25% off, and 100% had the right sign. So rev-vdW-DF2 missed our pass mark (0.2 eV and 25%, with differences under 50% off and 85% right in sign). Trends between faces are barely tested. No measured case had a halogen, a precursor or a large ligand, or was on Mo or a compound.", "In all 26 whole reactions that were checked against tabulated enthalpies (of metal halides, carbonyls and RuO₄), all four methods put the way from the gaseous precursor to the film too far uphill, by a mean 1.6 to 1.9 eV a molecule (47% to 57% of the mean size). Their spread doesn't show this error, and how it's shared among the steps is unknown.", "A random 75 early fragments were searched again, about three times as hard and from another seed. In rev-vdW-DF2 that found a state over 0.1 eV lower (3% of a mean formation energy) in 6 of them, by at most 0.8 eV. The larger ones among them had had about 50 to 65 starts on PET-MAD, where later ones have 112."], "formation_energy_eV": {"reaction": "Mo(solid) + 8 CH4(g) + 2 NH3(g) → Mo((CH3)3CN)2* + 10 H2(g)", "rev-vdW-DF2": 4.03, "r²SCAN+rVV10": 4.82, "optB88-vdW": 3.75, "RPBE": 7.39, "range": "3.64 eV, 73% of their mean size (1.07 eV without RPBE)", "signs": "agree"}, "in_rev-vdW-DF2": {"bonded": "Mo to 2 Mo and 2 Si; N to 1 Mo (×2)", "bonds_to_the_slab_Å": {"Mo1–Si(s)": [2.36, 2.37], "Mo1–Mo(s)": [2.85, 2.88], "N15–Mo(s)": [2.02], "N29–Mo(s)": [2.02]}, "own_bonds_Å": {"C2–C6": 1.54, "C6–C7": 1.53, "C6–C11": 1.54, "Mo1–N15": 1.99, "C6–N15": 1.47, "C16–C20": 1.53, "C20–C21": 1.54, "C20–C25": 1.53, "Mo1–N29": 1.97, "C20–N29": 1.47}, "bader_charge_e": -0.85, "bader_charges_e": {"Mo1": 0.76, "C2": 0.02, "C6": 0.36, "C7": 0.01, "C11": 0.02, "N15": -1.13, "C16": 0.02, "C20": 0.37, "C21": -0.01, "C25": 0.02, "N29": -1.14}, "work_function_eV": {"clean": 4.45, "with_it": 3.78}, "d_band_centre_of_the_bonded_atoms_when_clean_eV": -0.11, "largest_move_of_a_slab_atom_Å": 0.23, "wavenumbers_cm-1": "35 53 54 69 71 118 146 152 162 178 188 194 223 229 242 265 277 287 288 300 313 352 362 369 384 487 490 500 510 575 610 768 773 888 891 892 899 921 926 949 985 997 1003 1005 1006 1157 1171 1185 1193 1198 1203 1327 1334 1337 1338 1363 1366 1413 1414 1417 1421 1422 1425 1435 1436 1444 1446 1449 1455 2882 2921 2925 2926 2929 2935 2957 2991 2992 2992 2994 2997 3000 3001 3002 3004 3007 3011", "poses_and_their_eV_above_it_on_the_structures_mesh": [["Mo to 2 Mo and 2 Si; N to 1 Mo (×2)", 0.0], ["Mo to 2 Mo and 2 Si; N to 1 Mo and 1 Si; N to 1 Mo", 0.42]], "structure_Å": "Mo1 0.00 0.00 1.82; C2 0.20 -2.40 4.31; H3 0.48 -2.82 5.28; H4 -0.25 -1.41 4.49; H5 -0.56 -3.04 3.85; C6 1.43 -2.29 3.38; C7 2.03 -3.69 3.23; H8 2.30 -4.09 4.23; H9 1.31 -4.39 2.77; H10 2.94 -3.68 2.62; C11 2.49 -1.36 3.98; H12 2.86 -1.74 4.95; H13 2.09 -0.35 4.15; H14 3.35 -1.26 3.29; N15 0.98 -1.71 2.11; C16 -2.47 2.95 3.47; H17 -3.19 2.15 3.27; H18 -2.64 3.76 2.75; H19 -2.66 3.35 4.48; C20 -1.03 2.42 3.37; C21 -0.80 1.34 4.44; H22 0.23 0.94 4.36; H23 -0.90 1.74 5.46; H24 -1.53 0.52 4.32; C25 -0.03 3.57 3.57; H26 -0.16 4.01 4.57; H27 1.01 3.20 3.48; H28 -0.17 4.35 2.82; N29 -0.80 1.78 2.07; Si(s) -1.27 -0.75 -0.01; Si(s) 1.32 0.79 0.02; Mo(s) -1.07 2.03 0.09; Mo(s) 1.11 -1.98 0.11"}, "run_times": ["a search for a fragment's poses with the learned potential PET-MAD (137 atoms): 891 s on 16 vCPUs (AMD EPYC).", "relaxations with a learned potential, and not DFT (137 atoms): 34 s on one shared H100.", "rev-vdW-DF2 relaxation of a slab, 5 runs (108 to 137 atoms): 53 to 1,896 s each on 16 vCPUs (AMD EPYC, Intel Xeon).", "rev-vdW-DF2 single point on a slab, with a search for lower electronic states, 3 runs (108 to 137 atoms): 39 to 1,528 s each on 16 vCPUs (AMD EPYC, Intel Xeon).", "r²SCAN+rVV10 single point on a slab, with a search for lower electronic states, 2 runs (108 to 137 atoms): 440 to 594 s each on 16 vCPUs (Intel Xeon).", "optB88-vdW single point on a slab, with a search for lower electronic states, 2 runs (108 to 137 atoms): 76 to 163 s each on 16 vCPUs (AMD EPYC, Intel Xeon).", "RPBE single point on a slab, with a search for lower electronic states, 2 runs (108 to 137 atoms): 74 to 95 s each on 16 vCPUs (Intel Xeon).", "rev-vdW-DF2 force constants of an adsorbate by finite differences in the DFT code, 5 runs (137 atoms): 672 to 2,479 s each on 16 vCPUs (AMD EPYC, Intel Xeon)."]}